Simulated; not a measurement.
{"formula": "La3MgAlS7", "space_group": "P6_3", "property": "piezoelectric response", "method": {"name": "r²SCAN, from the Berry phases and stresses of strained cells, the Born charges and the vibrations at Γ, at 0 K", "program": "dft", "known_error": "In our tests of r²SCAN on three crystals like wurtzite, d₃₃ was 2 to 20% from the measured one, and a soft crystal's coefficients, or those whose electrons' and atoms' parts largely cancel, can be much further off."}, "notes": ["The coefficients are the independent ones of one domain, in Voigt's notation, with x along a and y in the plane of a and b. e is for a held strain, and d for a free crystal.", "The remaining notes are on the crystal's structure and ground state.", "The gap in r²SCAN is typically 20 to 30% too narrow, by our tests."], "structure": {"cell": {"a": 10.251, "c": 6.116}, "sites": [["La", "6c", 0.1396, 0.376, 0], ["Mg", "2a", 0, 0, 0.2909], ["Al", "2b", "1/3", "2/3", 0.4201], ["S", "2b", "1/3", "2/3", 0.7834], ["S", "6c", 0.0886, 0.234, 0.5473], ["S", "6c", 0.1031, 0.5833, 0.2743]], "relaxed_in": "r²SCAN", "starting_structure": "a calculated one from the Materials Project"}, "values": {"largest_longitudinal_e_C_per_m2": 1.7, "largest_longitudinal_d_pC_per_N": 46.9, "largest_shear_d_pC_per_N": 48.4, "size_of_hydrostatic_d_pC_per_N": 16.3, "largest_longitudinal_g_mV_m_per_N": 181, "largest_thickness_coupling_k2_percent": 19.8, "largest_shear_thickness_coupling_k2_percent": 17.4, "largest_clamped_film_e31f_C_per_m2": 1.26, "largest_harvesting_figure_GPa": 7.2, "e_C_per_m2": {"e14": -0.03, "e15": 0.09, "e31": 0.08, "e33": -1.7}, "d_pC_per_N": {"d14": -0.9, "d15": 2.4, "d31": 15.3, "d33": -46.9}, "elastic_constants_GPa": {"C11": 110, "C12": 35.8, "C13": 46.0, "C33": 66.3, "C44": 37.1}}, "ground_state": {"method": "r²SCAN", "program": "dft", "energy_above_hull_meV_per_atom": 0, "magnetic_order": "none"}, "notes_on_the_results": {"notes": ["The longitudinal e is largest in size along c, at −1.70 C/m². Of that, −0.13 comes from the electrons with the atoms held, and −1.57 from the atoms' shifts, to which the vibration at 90 cm⁻¹ (62% S, 20% La and 18% Mg, by kinetic energy) gives −1.35.", "A plate's most nearly longitudinal thickness vibration has a coupling k² of up to 19.8%, with the plate's normal along c. Along it, the static permittivity with the cell held is 20.0, and the stiffness against stretching is 66 GPa. A shear thickness vibration's k² is up to 17.4%, with the normal along any direction 33° from c. Its motion is along (x, y, z) = (0.74, 0.01, −0.68) if the normal lies between x and z, with an e of 0.84 C/m² in size and a stiffness at zero field of 20.4 GPa. The static permittivity along that normal is 18.6.", "In a film that its substrate holds in the plane, the transverse coefficient e₃₁,f, which is the charge on its faces for a stretch in the plane, is up to 1.26 C/m² in size, with the film's normal along c. With that normal, e₃₁,f is +1.26 C/m² for any stretch in the plane. Of the +1.26, +0.12 comes from the electrons with the atoms held, and +1.14 from the atoms' shifts, to which the vibration at 90 cm⁻¹ (62% S, 20% La and 18% Mg, by kinetic energy) gives +0.62. The harvesting figure e₃₁,f²/ε is up to 7.2 GPa, with the normal along c, where the film's relative permittivity is 24.9.", "In size, the largest longitudinal d is 46.9 pC/N, along c. The largest voltage coefficient g of a plate with electrodes on its faces, which is d over the free crystal's permittivity, both along its normal, is 181 mV m/N, along c. The largest shear coefficient of any cut is 48.4 pC/N in size, with the field along any direction 35° from c, and the shear in a plane that contains the field. The hydrostatic coefficient, which is the polarisation that an equal pressure on all sides gives, is 16.3 pC/N in size. For a field along the polar axis, in whichever sense gives the larger result, the least of the three principal strain coefficients is −15.3 pC/N."]}, "run_times": {"this_property": ["r²SCAN DFPT Γ-point phonons, permittivity and Born charges with their ground state (24 atoms, 36 k-points, further k-points of its own for the field's response): 2.2 min on 16 vCPUs (AMD EPYC).", "r²SCAN single point with Berry-phase polarisation, 3 runs (24 atoms, 36 k-points): 69 to 73 s each on 4 vCPUs (AMD EPYC), summing to 3.5 min.", "r²SCAN single point with Berry-phase polarisation, 2 runs (24 atoms, 36 k-points): 68 to 69 s each on 16 vCPUs (AMD EPYC).", "Together these used 86 vCPU-minutes."]}}